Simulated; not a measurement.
{"formula": "Cs2MgSiS4", "space_group": "Fddd", "property": "Bader charges", "method": {"name": "r²SCAN+rVV10, with Bader's analysis of the density", "program": "our DFT code", "known_error": "In our tests on over 100 crystals, our DFT code's and VASP's mean charges of an element differed by 0.01 e in the median, and by about 0.3 e at most, in perchlorates, where our DFT code's match a calculation with all the electrons."}, "notes": ["A Bader charge is not an oxidation state: in a salt it's usually smaller, and in an alloy it also counts how the atoms share the space.", "Our own script averages the atoms' charges, and gives any maximum of the density on a bond between two like atoms of a non-metal or metalloid to those atoms.", "The remaining notes are on the crystal's structure and ground state.", "The gap in r²SCAN+rVV10 is typically 20 to 30% too narrow, by our tests."], "values": {"mean_charges_e": {"Cs": 0.84, "Mg": 1.66, "Si": 2.67, "S": -1.5}, "mean_basin_volumes_Å3": {"Cs": 39.9, "Mg": 6.0, "Si": 5.7, "S": 38.1}}, "structure": {"origin_choice": 2, "cell": {"a": 5.876, "b": 13.541, "c": 24.576}, "sites": [["Cs", "16g", 0.125, 0.125, 0.3011], ["Mg", "8a", 0.125, 0.125, 0.125], ["Si", "8b", 0.125, 0.125, 0.625], ["S", "32h", 0.0903, 0.2843, 0.8256]], "relaxed_in": "r²SCAN+rVV10", "starting_structure": "a calculated one from the Alexandria database"}, "ground_state": {"method": "r²SCAN+rVV10", "program": "our DFT code", "energy_above_hull_meV_per_atom": 27, "magnetic_order": "none"}, "run_times": {"this_property": ["Our DFT code, r²SCAN+rVV10 single point with Bader charges (16 atoms, 80 k-points): 19 s on 16 vCPUs (Intel Xeon)."]}}